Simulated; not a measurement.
{"formula": "CoPdO2", "space_group": "R-3m", "property": "a calculation that gave no result", "of": {"calculation": "a core-hole calculation", "settings": {"element": "O", "functional": "r2scan+u"}}, "method": {"name": "a core-hole calculation in r²SCAN+U, for the crystal as relaxed in r²SCAN+U (U = 2.3 eV on Co)", "program": "dft"}, "caution": "The crystal's structure or ground state is in some doubt; see the notes after the results.", "structure": {"cell": {"a": 2.829, "c": 17.764}, "sites": [["Co", "3a", 0, 0, 0], ["Pd", "3b", 0, 0, 0.5], ["O", "6c", 0, 0, 0.3877]], "relaxed_in": "r²SCAN+U (U = 2.3 eV on Co)", "starting_structure": "a calculated one from the Materials Project"}, "ground_state": {"method": "r²SCAN+U", "program": "dft", "energy_above_hull_meV_per_atom": 0, "magnetic_order": "none"}, "notes_on_the_results": {"notes": ["The electrons did not reach self-consistency.", "The remaining notes are on the crystal's structure and ground state.", "The crystal comes out as a metal with its U, which suits insulators: a U favours moments, and an order of charges or orbitals that would open a gap can be missed."]}, "run_times": {"this_calculation": ["r²SCAN+U single point (4 atoms, 800 k-points): 6 s on 4 vCPUs (AMD EPYC).", "r²SCAN+U ΔSCF core-level binding energy from a ground state and a spin-polarised core-hole run, with its SCF unconverged (64 atoms, 50 k-points): 24 min on 16 vCPUs (AMD EPYC).", "Together these used 6.4 vCPU-hours."]}}